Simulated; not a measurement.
{"formula": "Sr5V3O12F", "space_group": "P6_3/m", "property": "orbital make-up of the electronic states", "method": {"name": "r²SCAN, with Löwdin's projections of the states", "program": "our DFT code", "known_error": "In our tests on 61 crystals, our DFT code and VASP agreed within 0.05 eV on a centre and 1 point on a share nine times in ten, but another choice of orbitals often changes a share by 10 to 60% of itself, and typically moves a centre by 0.1 eV, or by 0.3 for an early metal's d and 0.7 for a metal's p."}, "notes": ["Our DFT code projects the states on free atoms' orbitals, made orthogonal by Löwdin's method, and our own script averages over energy, so counts and shares are approximate.", "A shell's centre is the mean energy of the middle 80% of its filled states, over all its element's atoms, and its marks are the means around their 10% and 90% points. Its count includes its share of the bonds, so a formally empty shell has one too.", "What a shell has below the lowest energy that is counted, as in the 2s bands of N, O and F, is left out, so its count can be short.", "Energies are from the valence-band top, and states are counted down to −12 eV. A shell may have gaps between its marks, so its centre is a mean and needn't be a level. Weight in a distant band can pull a mark far out, and the centre too.", "The shares of the highest filled and the lowest empty state are means over any states that are degenerate with them. Those within 0.3 eV can differ, since a flatter band nearby can outweigh that state.", "The rest of the states lies in shells that aren't named, such as most elements' outer s, or in no orbital, as between the atoms. Most metals' empty p shells aren't projected on, so their neighbours' counts and shares take in part of that weight.", "The empty d shell of Sr is projected on for the shares, and not for the counts.", "The d shell of Sr is wide enough to take in part of the neighbours' states, so its weight in the filled states can be too high.", "The remaining notes are on the crystal's structure and ground state.", "In our tests on thirteen oxides of pentavalent V, the gap in r²SCAN was from 13% narrower than the measured one to 30% wider, and more often wider."], "structure": {"cell": {"a": 10.008, "c": 7.43}, "sites": [["Sr", "4f", "1/3", "2/3", 0.0011], ["Sr", "6h", 0.0097, 0.2494, 0.25], ["V", "6h", 0.3991, 0.3678, 0.25], ["O", "6h", 0.1656, 0.6825, 0.25], ["O", "6h", 0.5297, 0.1268, 0.25], ["O", "12i", 0.0918, 0.3411, 0.5675], ["F", "2a", 0, 0, 0.25]], "relaxed_in": "r²SCAN", "starting_structure": "a calculated one from the Materials Project"}, "values": {"filled_shells": {"V 3d": {"electrons_per_atom": 3.0, "centre_eV": -2.61, "lower_mark_eV": -3.1, "upper_mark_eV": -2.0}, "O 2p": {"electrons_per_atom": 5.0, "centre_eV": -1.51, "lower_mark_eV": -2.9, "upper_mark_eV": -0.3}, "F 2p": {"electrons_per_atom": 5.8, "centre_eV": -2.29, "lower_mark_eV": -2.7, "upper_mark_eV": -1.9}}, "shares_within_0.3_eV_of_the_valence_band_top_percent": {"O 2p": 96, "Sr 4d": 2, "the rest": 2}, "shares_within_0.3_eV_of_the_conduction_band_bottom_percent": {"V 3d": 69, "O 2p": 25, "Sr 4d": 4, "the rest": 3}, "shares_of_the_highest_filled_state_percent": {"O 2p": 98, "Sr 4d": 1, "the rest": 1}, "shares_of_the_lowest_empty_state_percent": {"V 3d": 71, "O 2p": 19, "Sr 4d": 6, "the rest": 4}}, "ground_state": {"method": "r²SCAN", "program": "our DFT code", "energy_above_hull_meV_per_atom": 0, "magnetic_order": "none"}, "run_times": {"this_property": ["Our DFT code, r²SCAN single point with density of states, 2 runs (42 atoms, 36 k-points, 392-point k-mesh for the density of states): 62 to 68 s each on 16 vCPUs (AMD EPYC).", "Of these, the runs added for the analysis of the shells (methods run: r²SCAN) used 18 vCPU-minutes.", "Of these, the runs added for the analysis of the band edges (methods run: r²SCAN) used 17 vCPU-minutes.", "A calculation may also rest on runs that weren't added for it."]}}